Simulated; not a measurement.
{"formula": "Na3LiNiSeO6", "space_group": "C2", "property": "effective masses", "method": {"name": "r²SCAN+U without spin–orbit coupling or phonons, as the bare bands' conductivity masses, averaged over each edge's carriers at 300 K", "program": "The DFT code and BoltzTraP2 26.3.1"}, "notes": ["A carrier's mass is the harmonic mean over directions.", "The distance to the next band is the least at one k-point, among the states within 0.1 eV of the edge.", "A density-of-states mass is that of one band with both spins which would hold as many carriers.", "The moments are held in their order, which a real crystal may have lost at 300 K. Another order, even of nearly the same energy, can halve or double a heavy mass.", "These masses can depend strongly on the U, and with the same U two codes differed by a quarter in one of our tests. Real carriers in such a crystal may hop as small polarons, which are left out.", "Coordinates of k are in the reciprocal axes of the conventional cell.", "The remaining notes are on the crystal's structure and ground state.", "In our tests on oxides of divalent Mn or Ni, the gap in r²SCAN with a U was mostly too narrow, by up to 1.8 eV.", "r²SCAN+U can choose the wrong magnetic order, or give one to a crystal that really has none."], "caution": "Some of these results are doubtful; see the notes after them.", "values": {"electron_mass_mₑ": 0.57, "electron_masses_by_direction_mₑ": {"at 3° from [101]": 0.53, "along b": 0.59, "at 6° from [10−1]": 0.6}, "electron_density_of_states_mass_mₑ": 0.36, "effective_density_of_conduction_states_at_300_K_per_cm3": 5.4e+18, "conduction_bottom_at": "Γ", "distance_to_the_next_conduction_band_of_its_spin_eV": 1.94, "distance_to_the_conduction_bottom_of_the_other_spin_eV": 0.08, "hole_mass_mₑ": 8.3, "hole_masses_by_direction_mₑ": {"along a": 6.1, "along b": 6.4, "normal to the ab plane": 24}, "hole_density_of_states_mass_mₑ": 12, "effective_density_of_valence_states_at_300_K_per_cm3": 1e+21, "valence_top_at": "near k = (0, 0, 0.38)", "distance_to_the_next_valence_band_of_its_spin_eV": 0.0, "distance_to_the_valence_top_of_the_other_spin_eV": 0.44}, "structure": {"cell": {"a": 5.17, "b": 8.932, "c": 5.507, "beta": 108.54}, "sites": [["Na", "2a", 0, 0, 0], ["Na", "2a", 0, 0.3201, 0], ["Na", "2a", 0, 0.6704, 0], ["Li", "2b", 0, 0.163, 0.5], ["Ni", "2b", 0, 0.8307, 0.5], ["Se", "2b", 0, 0.4966, 0.5], ["O", "4c", 0.2086, 0.6457, 0.6976], ["O", "4c", 0.2181, 0.3512, 0.6983], ["O", "4c", 0.2255, 0.4936, 0.3041]], "relaxed_in": "r²SCAN+U (U = 2.4 eV on Ni)", "starting_structure": "a calculated one from the Open Quantum Materials Database"}, "ground_state": {"method": "r²SCAN+U", "program": "dft", "energy_above_hull_meV_per_atom": 19, "magnetic_order": "ferromagnetic", "kind_of_order_is_decided_in_this_method": false}, "notes_on_the_results": {"notes": ["The remaining notes are on the crystal's structure and ground state.", "The magnetic order is undecided, since the lowest states are too close to rank with confidence.", "The gap depends on the order: in r²SCAN+U and on the same k-points, another state, with opposed spins and no net moment, has a gap that is 0.05 eV wider."], "on_the_method": {"known_error": "We have no test on magnets or on bands as narrow as its holes', whose masses depend strongly on the functional and the U, and whose real carriers often hop as small polarons."}}, "run_times": {"this_property": ["r²SCAN+U single point with band energies, 6 runs (12 atoms, 360 k-points, spin-polarised): from 19 s (bands at 1 k-point) to 35 s (bands at 320 k-points) on 16 vCPUs, summing to 2.6 min.", "BoltzTraP2, band interpolation and Boltzmann transport (12 atoms, 5 bands, 560 irreducible k-points): 10 s on 4 vCPUs (Intel Xeon).", "Together these used 43 vCPU-minutes."]}}